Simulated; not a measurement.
{"formula": "Zn2Ge2AsP3", "space_group": "C2", "property": "point defect", "of": {"defect": "As vacancy"}, "method": {"name": "DD-RSH-CAM supercell at one k-point, with the atoms held where r²SCAN left them after a search in PBEsol, and corrected for its size", "program": "VASP 6.6.1, with our DFT code for the band gap and the permittivities, and pydefect 0.10.1 for the correction", "known_error": "Seven anion vacancies' levels were 0.2 eV from measured ones on average."}, "notes": ["Charges from +3 to −1 were calculated, in a supercell of 48 atoms whose images lie 10.2 Å apart. There, at one mean-value k-point, away from Γ, VASP relaxed twelve defect structures with PBEsol, and then, with r²SCAN, the best at each charge that the defect held. A relaxation stops, often at its first step in the second functional, once it is predicted to gain under 4 meV more in the first or 8 meV in the second, and that gain is counted. One that runs out of steps may have up to 50 meV left. The size correction (after Kumagai and Oba) uses a static permittivity of 12.6 to 13.0 by axis.", "The remaining notes are on the crystal's structure and ground state.", "The gap in r²SCAN is typically 20 to 30% too narrow, by our tests."], "caution": "Some of these results are doubtful; see the notes after them.", "structure": {"cell": {"a": 12.142, "b": 5.493, "c": 5.511, "beta": 116.76}, "sites": [["Zn", "4c", 0.1291, 0, 0.8699], ["Ge", "4c", 0.1263, 0.5134, 0.381], ["As", "2a", 0, 0.2564, 0], ["P", "2b", 0, 0.7553, 0.5], ["P", "4c", 0.2501, 0.2594, 0.7441]], "relaxed_in": "r²SCAN", "starting_structure": "a calculated one from the Open Quantum Materials Database"}, "values": {"host_band_gap_eV": 1.8, "stable_charges": null, "transition_levels": [{"charges": "+1/0", "above_valence_band_eV": null, "below_conduction_band_eV": null}, {"charges": "0/-1", "above_valence_band_eV": 0.67, "below_conduction_band_eV": 1.12}]}, "ground_state": {"method": "r²SCAN", "program": "our DFT code", "energy_above_hull_meV_per_atom": 4, "magnetic_order": "none"}, "notes_on_the_results": {"notes": ["VASP then ran DD-RSH-CAM on three of the defect's structures and on the perfect cell, with the atoms held. Those are the states that were stable in r²SCAN or might become so, and the hybrid hasn't tested any other charge. The valence-band top is the perfect cell's highest level, moved by r²SCAN's step from its k-point to the true top, and the gap of 1.8 eV is DD-RSH-CAM's by our DFT code. DD-RSH-CAM's share of exact exchange falls from 100% at short range to 9% at long range, which is the inverse of the crystal's electronic permittivity, and is half way between at 0.4 Å.", "A carrier is widely spread in the hybrid. In so small a cell its exchange with itself and the size correction then make its level too deep, so that isn't settled.", "As the Fermi level rises through the gap, the defect's charge seems to go from +1 to 0, then −1. (+1/0) isn't settled, and came out 0.31 eV above the valence-band top and 1.49 eV below the conduction-band bottom. (0/−1) lies 0.67 eV above the valence-band top and 1.12 eV below the conduction-band bottom.", "Counting from the valence-band top, the study from r²SCAN's energies, in HSE06's gap of 1.8 eV, has (0/−1) at 0.65 eV. That puts (0/−1) 1.14 eV below HSE06's conduction-band bottom.", "At a charge of +1, its 2 nearest Ge (at first 2.42 Å away) move about 0.25 Å inwards, and its 2 nearest Zn (at first 2.44 Å away) move about 0.25 Å outwards. At a charge of 0, with one unpaired electron and 47% of the atoms' spin on two Ge, its 2 nearest Ge (at first 2.42 Å away) move about 0.3 Å inwards, and its 2 nearest Zn (at first 2.44 Å away) move about 0.2 Å outwards. At a charge of −1, its 2 nearest Ge (at first 2.42 Å away) move about 0.4 Å inwards, and its 2 nearest Zn (at first 2.44 Å away) move about 0.15 Å outwards.", "At a charge of +1 a carrier has a wide orbital, which in so small a cell gains up to 0.17 eV too much by exchange with itself, so it may be bound that much less.", "The study in r²SCAN has these doubts, which the hybrid hasn't tested. With the Fermi level at the valence-band top, P on As's site and a distant vacancy of P together cost 0.6 eV less, so there this vacancy may turn into such a pair."]}, "run_times": {"this_property": ["Our DFT code, r²SCAN DFPT permittivity and Born charges with their ground state (8 atoms, 96 k-points, 384-point k-mesh for the density and further k-points of its own for the field's response): 55 s on 16 vCPUs (AMD EPYC).", "Our DFT code, RPA@r²SCAN dielectric matrix at one q-point with its ground state (8 atoms, 4 k-points, 685 empty bands, 150 eV screening cutoff): 14 s on 16 vCPUs (AMD EPYC).", "Our DFT code, DD-RSH-CAM single point (8 atoms, 5×5×5 k-mesh): 2.0 min on 16 vCPUs (AMD EPYC).", "Our DFT code, DD-RSH-CAM's screened stand-in single point with band energies (8 atoms, 5×5×5 k-mesh, bands at 4 k-points): 2.0 min on 16 vCPUs (AMD EPYC).", "Our DFT code, r²SCAN single point (8 atoms, 60 k-points): 5 s on 4 vCPUs (AMD EPYC 9R45).", "Our DFT code, HSE06 single point with band energies (8 atoms, 5×5×5 k-mesh, bands at 4 k-points): 97 s on 16 vCPUs (AMD EPYC).", "Our DFT code, r²SCAN single point with band energies (8 atoms, 128 k-points, bands at 4 k-points): 7 s on 4 vCPUs (AMD EPYC 9R45).", "Our DFT code, r²SCAN DFPT Γ-point phonons, permittivity and Born charges with their ground state (8 atoms, 96 k-points, 384-point k-mesh for the density and further k-points of its own for the field's response): 97 s on 16 vCPUs (AMD EPYC).", "pydefect, finite-size charge corrections, 13 runs: 2 to 3 s each on 4 vCPUs (AMD EPYC), summing to 33 s.", "Its runs, timed or not, include those on the perfect crystal, and the semilocal search for the defect's structures."]}}